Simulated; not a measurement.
{"step": "cyclo[CH(O)CH2CH2CHCHCH2CH2CH]* → cyclo[CCH(O)CH2CH2CHCHCH2CH2]* + H*", "face": "Ir(100)", "about": "Part of a network of reactions for the thermal atomic layer deposition of Ir on itself. The slab was cut from the crystal at rev-vdW-DF2's lattice (a = 3.859 Å), and is 7.7 Å thick, with its lowest 60% of atoms held. In rev-vdW-DF2 its surface energy is 22% above that of the lowest face that was tried, (111). In rev-vdW-DF2's tests of this slab with Cl, CO and an adatom, a finer k-mesh than the energies' moved an energy of adsorption by up to 0.009 eV (0.5%), a wider cell (where the site was the same) by 0.02 eV (0.9%), and more held layers by 0.06 eV (3.3%), where the percentages are of those energies' mean size. This face is as it was cut. A real clean Ir(100) takes on a denser, nearly hexagonal top layer, which many adsorbates undo, and which wasn't calculated.", "method": "Plane-wave PAW DFT in our DFT code. rev-vdW-DF2 made the structures and vibrations, from starts that learned potentials proposed, and r²SCAN+rVV10, optB88-vdW and RPBE are single points on those structures. optB88-vdW is close kin to rev-vdW-DF2, so their agreement shows little, and RPBE has no dispersion, so it binds large fragments too weakly. A star marks what is adsorbed. Each fragment is alone in its cell on a clean face, where a film that grows is crowded and rough. Energies are electronic, with no zero-point energy unless they say so. The slab is Ir80, with its lowest 48 atoms held, in a cell of 1.19 nm² by 25 Å, with a dipole correction. Its k-mesh is 2×2 shifted for structures and 3×3 shifted for energies, which are extrapolated from a Gaussian smearing of 0.2 eV. Each energy had a search for lower electronic states. rev-vdW-DF2's also tested for a magnet, and the other methods have spin only where it found one. Wavenumbers are with the slab held still, so by the reduced mass the stretch of a bond to one of its atoms is too low, by up to about half where that atom is much the lighter. Reactants and products are each at their lowest found, and apart, from runs that aren't among those timed here. Atoms count as bonded within 1.22 times the sum of their covalent radii plus 0.1 Å, and hollows of different stacking aren't told apart.", "search": "The learned potential PET-MAD began 18 scans and 40 guesses with the bonds half made, and refined the lowest, which it also tried at 24 other places. Another learned potential climbed from 32 copies of the lowest tops. DFT tried 2 of the lowest paths, and a lower one may exist. Moves between sites and conformers are taken to be faster than the step. One calculator jumped between all these structures, which is the likely cause of any warning on its trajectory's energy.", "known_errors": ["Against 15 barriers of small molecules on Ru, Rh, Ir and NiAl, derived from measurements (three are those of functionals that match molecular beams, one of them RPBE), the mean absolute error was 0.41 eV (46% of the mean size) in rev-vdW-DF2, 0.50 (55%) in r²SCAN+rVV10, 0.35 (39%) in optB88-vdW and 0.16 (18%) in RPBE. On average rev-vdW-DF2 put the 7 from the gas 0.56 eV (77%) too low, the 5 splittings on the surface 0.29 eV (31%) too low and the 3 recombinations 0.28 eV (22%) too high. In rev-vdW-DF2, 29 differences between them of over 0.2 eV (0.87 on average) were 58% off, and 86% had the right sign. So rev-vdW-DF2 missed our pass mark (0.2 eV and 25%, with differences under 50% off and 85% right in sign). RPBE met it. Trends between faces are barely tested. No measured case had a halogen, a precursor or a large ligand, or was on Mo or a silicide.", "A random 162 steps were searched again on PET-MAD alone, about three times as hard and from another seed. In rev-vdW-DF2 its top was over 0.1 eV lower (about 14% of a typical barrier) in 24, and that much higher in 11. Only 10 of the lower ones were converged saddles that lead to the products, and those were at most 0.5 eV lower.", "As a test of the program alone, VASP made r²SCAN+rVV10 single points on the same structures for 1099 steps of smaller fragments without spin. Its barriers differed from our DFT code's by a mean 0.004 eV (0.6% of their mean size), and by at most 0.03."], "outcome": "In DFT a rough band between a minimum of the reactants and one of the products showed no saddle above both, so the top is the highest minimum on it.", "top_above_the_reactants_eV": {"rev-vdW-DF2": 0.02, "r²SCAN+rVV10": 0.0, "optB88-vdW": 0.06, "RPBE": 0.03, "range": "0.06 eV, of values near zero (0.06 eV without RPBE)"}, "reaction_energy_eV": {"rev-vdW-DF2": -0.98, "r²SCAN+rVV10": -1.06, "optB88-vdW": -0.91, "RPBE": -0.83, "range": "0.23 eV, 24% of their mean size (0.15 eV without RPBE)", "signs": "agree"}, "rates": {"about": "By transition-state theory, at kT/h over the highest in free energy of the top and the two sides, with no tunnelling, diffusion or count of equivalent paths. Where two fragments meet, a constant is per site, and is to be multiplied by both coverages. The adsorbate's atoms vibrate harmonically on a rigid slab, with imaginary modes and those under 50 cm⁻¹ raised to that, which understates the entropy of what is loosely bound.", "°C": [200, 300, 400], "forward": {"rev-vdW-DF2_zero_point_change_to_the_top_eV": -0.04, "rev-vdW-DF2_prefactor_over_the_top_at_300_°C_per_s": "9.2e+12", "log10_rate_constant_per_s": {"rev-vdW-DF2": [13.0, 13.1, 13.1], "r²SCAN+rVV10": [13.0, 13.1, 13.1], "optB88-vdW": [12.7, 12.8, 12.9], "RPBE": [13.0, 13.1, 13.1], "range": [0.3, 0.3, 0.2], "range_without_RPBE": [0.3, 0.3, 0.2]}}, "backward": {"rev-vdW-DF2_zero_point_change_to_the_top_eV": 0.09, "rev-vdW-DF2_prefactor_over_the_top_at_300_°C_per_s": "2.6e+13", "log10_rate_constant_per_s": {"rev-vdW-DF2": [1.5, 3.7, 5.2], "r²SCAN+rVV10": [0.7, 3.0, 4.6], "optB88-vdW": [2.0, 4.1, 5.5], "RPBE": [3.1, 5.0, 6.3], "range": [2.4, 2.0, 1.7], "range_without_RPBE": [1.3, 1.1, 0.9]}}}, "in_rev-vdW-DF2": {"apart": {"cyclo[CH(O)CH2CH2CHCHCH2CH2CH]*": "O to 2 Ir; C to 1 Ir (×2); C to 2 Ir; H to 1 Ir", "H*": "H to 2 Ir", "cyclo[CCH(O)CH2CH2CHCHCH2CH2]*": "O to 2 Ir; C to 2 Ir (×2); C to 1 Ir; H to 1 Ir"}, "along_the_path": {"before": {"eV_against_the_top_on_the_structures_mesh": 0.0, "parting_C4–H5_Å": 1.29, "bonded": "O to 2 Ir; C to 2 Ir (×2); H to 1 Ir (×2); C to 1 Ir"}, "top": {"eV_against_the_top_on_the_structures_mesh": 0.0, "parting_C4–H5_Å": 1.29, "bonded": "O to 2 Ir; C to 2 Ir (×2); H to 1 Ir (×2); C to 1 Ir"}, "after": {"eV_against_the_top_on_the_structures_mesh": -0.9, "parting_C4–H5_Å": 2.66, "bonded": "O to 2 Ir; C to 2 Ir; H to 2 Ir; C to 1 Ir (×2); H to 1 Ir"}}, "at_the_top": {"bonds_to_the_slab_Å": {"O1–Ir(s)": [2.09, 2.12], "C4–Ir(s)": [2.14, 2.26], "H5–Ir(s)": [1.71], "C12–Ir(s)": [2.21], "C14–Ir(s)": [2.12, 2.4], "H15–Ir(s)": [1.82]}, "own_bonds_Å": {"O1–C2": 1.43, "C2–C4": 1.53, "C4–H5": 1.29, "C4–C6": 1.54, "C6–C9": 1.53, "C9–C12": 1.51, "C12–C14": 1.45, "C14–H15": 1.2, "C14–C16": 1.52, "C2–C19": 1.53, "C16–C19": 1.54}, "bader_charge_e": -0.59, "bader_charges_e": {"O1": -0.96, "C2": 0.5, "C4": -0.2, "C6": 0.04, "C9": 0.06, "C12": -0.1, "C14": -0.17, "C16": 0.04, "C19": 0.04}, "work_function_eV": {"clean": 5.81, "with_it": 4.37}, "d_band_centre_of_the_bonded_atoms_when_clean_eV": -2.02, "largest_move_of_a_slab_atom_Å": 0.44, "wavenumbers_cm-1": "91 113 138 197 204 250 259 284 315 333 383 440 442 474 501 594 640 695 713 755 779 825 839 856 891 912 939 969 1004 1019 1030 1083 1096 1147 1176 1188 1197 1224 1250 1275 1281 1290 1313 1316 1323 1335 1398 1412 1416 1443 1460 1826 1894 2844 2851 2856 2895 2901 2918 2935 2953 2983 2988", "structure_Å": "O1 0.00 0.00 1.59; C2 -0.01 -1.06 2.55; H3 -0.89 -0.85 3.20; C4 -0.20 -2.44 1.91; H5 -1.47 -2.31 1.70; C6 -0.29 -3.57 2.94; H7 -0.85 -3.23 3.84; H8 -0.89 -4.38 2.49; C9 1.08 -4.13 3.30; H10 1.01 -5.22 3.46; H11 1.48 -3.70 4.23; C12 2.08 -3.87 2.19; H13 2.75 -4.73 1.98; C14 2.71 -2.58 1.99; H15 3.89 -2.75 1.86; C16 2.60 -1.37 2.91; H17 3.02 -0.51 2.36; H18 3.27 -1.53 3.77; C19 1.22 -0.99 3.47; H20 1.28 0.04 3.85; H21 0.98 -1.62 4.35; Ir(s) -1.46 0.07 0.06; Ir(s) 1.41 0.04 0.05; Ir(s) -1.45 -2.73 0.05; Ir(s) 1.29 -2.80 0.43; Ir(s) 4.12 -2.69 0.06"}}, "notes": ["Another path has a saddle in rev-vdW-DF2, at +0.08 eV from this top."], "run_times": ["a search for a fragment's poses with the learned potential PET-MAD (101 atoms): 794 s on 16 vCPUs (AMD EPYC).", "a search for a step's saddles with the learned potential PET-MAD (101 atoms): 1,071 s on 16 vCPUs (AMD EPYC).", "rev-vdW-DF2 search for a saddle and its ends in our DFT code, with the learned potential PET-MAD choosing the steps (101 atoms): 2,608 s on 16 vCPUs (Intel Xeon).", "rev-vdW-DF2 relaxation of a slab in our DFT code (80 atoms): 58 s on 16 vCPUs (Intel Xeon).", "rev-vdW-DF2 single point on a slab in our DFT code, with a search for lower electronic states, 3 runs (80 to 101 atoms): 29 to 768 s each on 16 vCPUs (AMD EPYC).", "r²SCAN+rVV10 single point on a slab in our DFT code, with a search for lower electronic states, 2 runs (80 to 101 atoms): 193 to 454 s each on 16 vCPUs (AMD EPYC, Intel Xeon).", "optB88-vdW single point on a slab in our DFT code, with a search for lower electronic states, 2 runs (80 to 101 atoms): 49 to 214 s each on 16 vCPUs (AMD EPYC, Intel Xeon).", "RPBE single point on a slab in our DFT code, with a search for lower electronic states, 2 runs (80 to 101 atoms): 56 to 95 s each on 16 vCPUs (AMD EPYC, Intel Xeon).", "searches for saddles and their ends with a learned potential, and not DFT (101 atoms): 17 s on one shared H100.", "rev-vdW-DF2 force constants of an adsorbate by finite differences in our DFT code, 4 runs (101 atoms): 756 to 3,516 s each on 16 vCPUs (AMD EPYC, Intel Xeon)."]}